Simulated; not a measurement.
{"formula": "CdZnTe2", "space_group": "Cm", "property": "relaxed structure and formation energy", "method": {"name": "r²SCAN+rVV10", "program": "dft", "known_error": "On compounds with a large volume per atom in our tests, it missed measured formation enthalpies by 0.06 eV per atom and volumes by 1.7% on average. Its competing phases and elements may have used any of our builds. Put on one zero, their energies agreed within 0.13 meV per atom in nine of ten, but about one magnetic run in fifty ended in another state."}, "notes": ["A learned potential took the relaxation's first steps, and DFT finished it. No distortion of lower symmetry was looked for, except any that an order of spins or orbitals brings, so the crystal may be unstable against one.", "The values with spin–orbit coupling rest on a further run, with no atom moved. All the others leave it out.", "The hull is built from a list of measured and predicted phases of these elements, in the same method. Most of those were relaxed by a learned potential and then loosely by DFT, which in a few left the potential's cell as it was.", "A label such as Cd1 counts that element's sites, in the structure's order.", "The formation energy is relative to hcp Cd, hcp Zn and trigonal Te.", "The gap in r²SCAN+rVV10 is typically 20 to 30% too narrow, by our tests.", "With spin–orbit coupling a gap in r²SCAN+rVV10 is usually too narrow, so it needn't be nearer the real one than the gap without."], "structure": {"cell": {"a": 16.469, "b": 4.433, "c": 7.714, "beta": 117.39}, "sites": [["Cd", "2a", 0, 0, 0], ["Cd", "2a", 0.2414, 0, 0.9093], ["Zn", "2a", 0.4921, 0, 0.4873], ["Zn", "2a", 0.7496, 0, 0.4172], ["Te", "2a", 0.0501, 0, 0.6985], ["Te", "2a", 0.3097, 0, 0.3185], ["Te", "2a", 0.5676, 0, 0.248], ["Te", "2a", 0.8088, 0, 0.7966]], "relaxed_in": "r²SCAN+rVV10", "before_relaxation": {"source": "a calculated one from the Alexandria database", "space_group": "Cm", "cell": {"a": 16.734, "b": 4.501, "c": 7.843, "beta": 117.53}, "sites": [["Cd", "2a", 0, 0, 0], ["Cd", "2a", 0.2421, 0, 0.9089], ["Zn", "2a", 0.4923, 0, 0.4882], ["Zn", "2a", 0.7493, 0, 0.4165], ["Te", "2a", 0.0505, 0, 0.7], ["Te", "2a", 0.3094, 0, 0.3178], ["Te", "2a", 0.5669, 0, 0.2477], ["Te", "2a", 0.8087, 0, 0.7959]]}}, "values": {"formation_energy_eV_per_atom": -0.507, "energy_above_hull_meV_per_atom": 19, "cohesive_energy_eV_per_atom": 2.51, "band_gap_eV": 1.41, "gap_is_direct": true, "least_direct_gap_eV": 1.41, "density_g_per_cm3": 5.75, "volume_Å3_per_atom": 31.26, "magnetic_order": "none", "formation_energy_with_spin_orbit_eV_per_atom": -0.498, "band_gap_with_spin_orbit_eV": 1.16, "least_direct_gap_with_spin_orbit_eV": 1.16, "dimensions_of_bonding": 3, "is_polar": true, "nearest_neighbours_Å": {"Zn–Te": 2.63, "Cd–Te": 2.79}, "neighbours": {"Cd1 and Cd2": "4 Te at 2.79 to 2.82 Å [CdTe₄ tetrahedron, angles 103 to 114°]", "Zn1 and Zn2": "4 Te at 2.63 to 2.68 Å [ZnTe₄ tetrahedron, angles 106 to 116°]", "Te1 and Te3": "2 Zn at 2.65 to 2.66 Å and 2 Cd at 2.80 Å", "Te2": "3 Zn (1 at 2.67 and 2 at 2.68 Å) and 1 Cd at 2.82 Å", "Te4": "1 Zn at 2.63 Å and 3 Cd (2 at 2.79 and 1 at 2.80 Å)"}, "lowest_mixture_of_other_formulas": [{"formula": "CdTe", "space_group": "F-43m", "share_of_atoms": 0.5, "formation_energy_eV_per_atom": -0.517, "structure_is_from": "the Materials Project"}, {"formula": "ZnTe", "space_group": "F-43m", "share_of_atoms": 0.5, "formation_energy_eV_per_atom": -0.534, "structure_is_from": "the Materials Project"}], "energy_above_that_mixture_meV_per_atom": 19}, "notes_on_the_results": {"notes": ["Through its 4 Te, each Cd shares corners with 5 Cd (Cd–Te–Cd 102 to 109°) and 7 Zn. Through its 4 Te, each Zn shares corners with 7 Cd and 5 Zn (Zn–Te–Zn 110 to 116°).", "Another structure of this formula, one from the Materials Project in space group I-42d, lies 15 meV per atom below the crystal. That structure has a formation energy of −0.522 eV per atom and 31.2 Å³ per atom, and is listed with 8 atoms in its primitive cell. On its own mesh of k-points, that structure's gap is 1.4 eV in r²SCAN+rVV10.", "No moments survive from a start with parallel spins.", "The band gap is direct, at Γ."]}, "run_times": {"relaxation_and_ground_state": ["The learned potential PET-MAD, first guess at the structure, which DFT may not use (8 atoms): 23 s on 4 vCPUs (AMD EPYC).", "r²SCAN+rVV10 single point, 3 runs (8 atoms): from 5 s (24 k-points) to 25 s (160 k-points) on 4 vCPUs (AMD EPYC), summing to 46 s.", "r²SCAN+rVV10 relaxation (8 atoms, 45 k-points, 4 steps): 8 s on 16 vCPUs (AMD EPYC).", "r²SCAN+rVV10 single point with band energies (8 atoms, 45 k-points, bands at 92 k-points): 12 s on 16 vCPUs (AMD EPYC).", "r²SCAN+rVV10 single point with band energies (8 atoms, 45 k-points, bands at 5 k-points): 8 s on 4 vCPUs (AMD EPYC).", "r²SCAN+rVV10+SOC single point with band energies, 2 runs (8 atoms, 24 k-points): 6 s (bands at 9 k-points) and 11 s (with a search for the band edges over many further k-points) on 16 vCPUs (AMD EPYC).", "Together these used 15 vCPU-minutes."]}}